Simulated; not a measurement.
{"property": "binding energies and charge levels of a defect pair", "host": "rutile TiO₂", "formula": "TiO2", "space_group": "P4_2/mnm", "defect": "Mg on a site of Ti next to a vacancy of O", "symbol": "Mg_Ti–v_O", "method": "The defects' values and the gaps are calculated by DFT, and not measured. The main ones are the hybrid HSE06's, with r²SCAN's beside them where those were obtained. The program is the DFT code (and for some runs version 0.2.0), a plane-wave PAW code, at 420 eV, with one mean-value k-point in each supercell. In every functional the cell is held at r²SCAN's lattice, and the host's sites and the distances between them are r²SCAN's. At each charge r²SCAN relaxed many starts in the small cell (sites, bonds made or broken, spins and random moves), and the best of those in the main cell. HSE06 then relaxed the best few at the charges that might be stable, with further starts where a carrier might settle on one atom. Charged cells have Kumagai and Oba's correction (Phys. Rev. B 89, 195205), by our own code, with the static permittivity. Band edges are the perfect crystal's in the same functional, a hybrid's from a coarse mesh plus r²SCAN's change to a fine one, and they aren't shifted to the measured gap. As a check of the size, r²SCAN's lowest structures were relaxed again in the large cell. There is no spin–orbit coupling, dispersion term or vibrational energy. Each run's spin is collinear and fixed. Open shells with no net spin were tried only on dangling bonds in a covalent crystal, or where some moments had turned over by themselves. Holes on separate anions were mostly tried only with parallel spins, so their net spin is undecided.", "known_error": "Against 60 measured levels of pairs, most of them in Si and none a deep one in an oxide, this method's HSE06 missed by 0.09 eV on average and by at most 0.42, so close levels or spins may be in the wrong order, and 14 of the 60 came out metastable or at or beyond a band's edge. Against 18 measured binding energies HSE06 missed by 0.21 eV on average and by at most 0.74, nearly always binding too strongly. Other functionals' values weren't checked against measurements. Levels in wide-gap oxides and nitrides are probably less sure, since they move with the share of exact exchange. The large cell moved about 95% of r²SCAN's levels and bindings by 0.09 eV or less, though it tends to move a layered host's further. Searching 61 defects again, with three times the random moves, found a lower state in HSE06 for 5 of them, by 0.2 to 0.5 eV, and at 7 of 183 stable charges.", "definitions": "The two parts are nearest neighbours of their kinds of site, and an interstitial lies beside its partner or on an atom beside it. A binding energy is the separate parts' energy less the pair's, so it's positive where they attract. At a fixed charge the parts share it in the cheapest way that their counted states allow, which may leave a hole (h⁺) or an electron (e⁻) to the crystal. At a given Fermi level each has its own stable charge, and electrons come and go at that level. A neutral defect is the lowest of its neutral state and its charged ones with their carriers given to the crystal, at the band's edge or self-trapped. Each charge has the lowest sites, shape and spin that were found for it, so a level may join states on unlike sites. Levels are thermodynamic. Stable charges, structures and unlabelled values are HSE06's. A level at or just beyond an edge is of a localised state, and may lie inside the real gap, above all where HSE06's is too narrow. Another functional's values are for the same charges, from its own valence band, and may lie outside its own gap. They're left out where no such state was obtained in it, or its lowest isn't counted. A state isn't counted if a carrier has over 30% of its weight spread on the far half of the atoms, so shallow, hydrogen-like levels are missing, and such a donor or acceptor shows as charged across the gap. Nor is one in which the host breaks down at an extreme charge, by joining its anions with more holes than the parts bring or by further atoms leaving their sites, though most that have a milder charge's shape do count, as do most pairs with v_O at +2. Such states weren't searched in full. A state's energy is its cell's less the perfect cell's, with its electrons exchanged at the valence band's top and no reservoir for its atoms. Its nearest atoms are in Å from its middle. An atom's moment is the spin in its share of the cell, which can be a neighbour's dangling bond's. A small v is a vacancy.", "notes_with_values_in_HSE06_unless_they_name_another_method": ["Some of these results are doubtful; see the notes after them."], "band_gap_eV": {"HSE06": 3.38, "r2SCAN": 2.22}, "binding_energies": {"at_fixed_charge": [{"reaction": "Mg_Ti(0) + v_O(+2) → Mg_Ti–v_O(+2)", "binding_eV": {"HSE06": 0.63}}, {"reaction": "Mg_Ti(-2) + v_O(+2) → Mg_Ti–v_O(0)", "binding_eV": {"HSE06": 0.29, "r2SCAN": 0.27, "r2SCAN_in_the_large_cell": 0.25}}, {"reaction": "Mg_Ti(-2) + v_O(+1) → Mg_Ti–v_O(-1)", "binding_eV": {"HSE06": 0.16}}], "by_fermi_level_in_HSE06": [{"fermi_level": "the host's own trapped hole's", "reaction": "Mg_Ti(0) + v_O(+2) → Mg_Ti–v_O(+2)", "doubt": "Undecided, since in HSE06 it would move by -1.2 eV with the rearranged states that aren't counted.", "binding_eV": {"HSE06": 0.63}}, {"fermi_level": "mid-gap", "reaction": "Mg_Ti(-2) + v_O(+2) → Mg_Ti–v_O(0)", "binding_eV": {"HSE06": 0.29}}, {"fermi_level": "the host's own trapped electron's", "reaction": "Mg_Ti(-2) + v_O(0) → Mg_Ti–v_O(-1) + e⁻", "binding_eV": {"HSE06": 0.05}}], "between_neutral_defects_in_HSE06": {"binding_eV": {"HSE06": 5.68}, "with_their_carriers_in_the_crystal": []}, "further_apart_in_r2SCAN": {"charge": 0, "about": "Some pairings beyond nearest neighbours, on the nearest pair's kinds of site, each relaxed once at its spin, with no search. A negative energy means that it's bound more strongly.", "pairings": [{"sites_apart_Å": 3.49, "energy_above_the_nearest_pair_eV": {"r2SCAN": 0.36}}, {"sites_apart_Å": 3.56, "energy_above_the_nearest_pair_eV": {"r2SCAN": 0.25}}, {"sites_apart_Å": 4.08, "energy_above_the_nearest_pair_eV": {"r2SCAN": 0.45}}, {"sites_apart_Å": 4.52, "energy_above_the_nearest_pair_eV": {"r2SCAN": 0.22}}, {"sites_apart_Å": 4.57, "energy_above_the_nearest_pair_eV": {"r2SCAN": 0.31}}]}}, "stable_charges_in_HSE06": [2, 0, -1], "charge_transition_levels": [{"transition": "(+2/0)", "above_valence_band_eV": {"HSE06": 0.57}, "below_conduction_band_in_HSE06_eV": 2.81}, {"transition": "(0/-1)", "above_valence_band_eV": {"HSE06": 3.14}, "below_conduction_band_in_HSE06_eV": 0.24}], "levels_of_metastable_charges_between": [{"transition": "(+2/+1)", "above_valence_band_eV": {"HSE06": 0.88}, "below_conduction_band_in_HSE06_eV": 2.5}, {"transition": "(+1/0)", "above_valence_band_eV": {"HSE06": 0.26}, "below_conduction_band_in_HSE06_eV": 3.12}], "parts_alone": {"Mg_Ti": {"stable_charges_in_HSE06": [0, -2], "charge_transition_levels": [{"transition": "(0/-2)", "above_valence_band_eV": {"HSE06": 0.4}, "below_conduction_band_in_HSE06_eV": 2.99}], "levels_of_metastable_charges_between": [{"transition": "(0/-1)", "above_valence_band_eV": {"HSE06": 0.5}, "below_conduction_band_in_HSE06_eV": 2.88}, {"transition": "(-1/-2)", "above_valence_band_eV": {"HSE06": 0.29}, "below_conduction_band_in_HSE06_eV": 3.09}]}, "v_O": {"stable_charges_in_HSE06": [2, 1, 0], "charge_transition_levels": [{"transition": "(+2/+1)", "above_valence_band_eV": {"HSE06": 3.02}, "below_conduction_band_in_HSE06_eV": 0.37}, {"transition": "(+1/0)", "above_valence_band_eV": {"HSE06": 3.17}, "below_conduction_band_in_HSE06_eV": 0.22}]}}, "states": [{"method": "HSE06", "charge": 2, "stable_for_fermi_levels_eV": [0.0, 0.57], "net_spin_μB": 0, "structure": "One Mg lies 0.34 Å from a 6-fold site of Ti, with 5 O at 1.89 to 1.96 Å. A 3-fold site of O is empty, 2.16 Å from the Mg. Of the host's other atoms, these have drawn together: O–O from 2.78 to 1.45 Å. Of the host's other atoms, these have drawn apart: Ti–O from 1.98 to 2.64 Å and O–Ti from 1.95 to 3.10 Å.", "energy_eV": {"HSE06": 1143.627}, "of_which_Kumagai_Oba_correction_eV": -0.298, "nearest_atoms": ["Mg 0.38 -0.54 -0.86", "O -0.99 -1.83 -0.62", "O 1.47 -1.27 -2.28", "O -0.37 0.58 -2.25", "O 1.38 -0.64 0.81", "O 1.66 0.59 0.10", "Ti 0.61 -0.43 2.63", "Ti -1.99 2.15 0.84", "O -0.80 -1.69 2.24", "O -2.58 1.00 -0.58", "O -0.85 2.76 2.29", "O -2.61 1.01 2.28", "O -0.85 2.78 -0.58"], "next_state_found": {"method": "HSE06", "higher_by_eV": {"HSE06": 0.12}, "net_spin_μB": 0, "structure": "One Mg lies on a 6-fold site of Ti, with 5 O at 1.94 to 2.11 Å. A 3-fold site of O is empty, 2.19 Å from the Mg. Of the host's other atoms, these have drawn together: O–O from 2.78 to 1.45 Å. Of the host's other atoms, these have drawn apart: O–Ti from 1.95 to 3.02 Å."}}, {"method": "HSE06", "charge": 1, "stable_for_fermi_levels_eV": null, "net_spin_μB": 1, "structure": "One Mg lies on a 6-fold site of Ti, with 5 O at 1.95 to 2.03 Å. A 3-fold site of O is empty, 2.14 Å from the Mg. Its largest moments, in μB, are 0.86 on O.", "energy_eV": {"HSE06": 1144.507}, "of_which_Kumagai_Oba_correction_eV": -0.097}, {"method": "HSE06", "charge": 0, "stable_for_fermi_levels_eV": [0.57, 3.14], "net_spin_μB": 0, "structure": "One Mg lies on a 6-fold site of Ti, with 5 O at 1.94 to 2.05 Å. A 3-fold site of O is empty, 2.15 Å from the Mg.", "energy_eV": {"HSE06": 1144.767}, "of_which_Kumagai_Oba_correction_eV": 0, "nearest_atoms": ["Mg 0.51 -0.51 -0.79", "O 1.34 -1.35 -2.34", "O 1.26 -1.25 0.89", "O 1.80 1.06 -0.67", "O -1.06 -1.80 -0.67", "O -0.51 0.51 -2.24", "Ti 0.55 -0.57 2.48", "Ti -2.14 2.14 0.77", "O -2.74 0.99 -0.64", "O -0.99 2.74 2.21", "O -0.99 2.74 -0.64", "O -2.75 0.99 2.21", "O -1.01 -1.73 2.25", "O 1.73 1.00 2.26"], "next_state_found": {"method": "HSE06", "higher_by_eV": {"HSE06": 0.17}, "net_spin_μB": 0, "structure": "One Mg lies on a 6-fold site of Ti, with 5 O at 1.91 to 2.03 Å. A 3-fold site of O is empty, 2.17 Å from the Mg."}}, {"method": "HSE06", "charge": -1, "stable_for_fermi_levels_eV": [3.14, 3.38], "net_spin_μB": 1, "structure": "One Mg lies on a 6-fold site of Ti, with 5 O at 1.94 to 2.04 Å. A 3-fold site of O is empty, 2.15 Å from the Mg. Its largest moments, in μB, are 0.76 on Ti.", "energy_eV": {"HSE06": 1147.907}, "of_which_Kumagai_Oba_correction_eV": 0.086, "nearest_atoms": ["Mg 0.51 -0.51 -0.79", "O 1.34 -1.34 -2.34", "O 1.23 -1.23 0.90", "O -1.06 -1.80 -0.68", "O 1.81 1.06 -0.67", "O -0.51 0.51 -2.24", "Ti 0.56 -0.58 2.47", "Ti -2.13 2.14 0.77", "O -0.98 2.74 -0.63", "O -0.99 2.74 2.21", "O -2.75 0.99 2.21", "O -2.74 0.98 -0.63", "Ti 2.63 -2.62 0.80"]}], "search": {"charges_tried": [-2, -1, 0, 1, 2], "r2SCAN_relaxations_in_the_small_cell": 264, "r2SCAN_relaxations_in_the_main_cell": 18, "HSE06_relaxations": 16}, "host_crystal": {"lattice": "relaxed in r²SCAN", "primitive_cell_Å": ["0.0000 0.0000 2.9535", "4.5969 0.0000 0.0000", "0.0000 4.5969 0.0000"], "atoms_Å": ["Ti 0.0000 0.0000 0.0000", "Ti 2.2985 2.2985 1.4767", "O 1.4004 1.4004 0.0000", "O 3.1965 3.1965 0.0000", "O 0.8980 3.6989 1.4767", "O 3.6989 0.8980 1.4767"], "static_permittivity_in_r2SCAN_xx_yy_zz": ["taken as 300, since a polar vibration is very soft", "taken as 300, since a polar vibration is very soft", "taken as 300, since a polar vibration is very soft"], "supercells": {"small": {"atoms": 78, "nearest_image_Å": 9.7}, "main": {"atoms": 144, "nearest_image_Å": 12.8, "matrix": [[3, 0, 2], [-3, 2, 0], [-3, 0, 2]], "k_point": [0.23, -0.23, 0.25]}, "large": {"atoms": 324, "nearest_image_Å": 16.4}}}, "notes_on_the_results": {"notes_with_values_in_HSE06_unless_they_name_another_method": ["This host has a very soft polar vibration, so its defects' energies depend more than most on the cell and the lattice.", "Mg_Ti–v_O(+2) has more bonds between the host's anions than at 0, so its further holes may be held by the rearranged host as much as by the defect.", "As the cell gives it, Mg_Ti would also take the charge -3 within 0.3 eV of the conduction band. That isn't counted, as those electrons may be the host's own, and so may those of any level as near to that band.", "Mg_Ti(+2) has a state in which atoms of the host have joined or left their sites to take the further holes, which isn't counted. It would lie under the less positive charges for a Fermi level below 0.59 eV.", "In HSE06 the host traps a hole by itself, 0.20 eV from the band's edge, so a further one that a defect holds no more than 0.05 eV deeper isn't counted.", "In HSE06 the host traps an electron by itself, 0.10 eV from the band's edge, so a further one that a defect holds no more than 0.05 eV deeper isn't counted."]}, "run_times": ["search of many r²SCAN relaxations, four at a time, in the small cell, 9 runs (77 to 78 atoms): 578 to 1,665 s each on 16 vCPUs (AMD EPYC).", "r²SCAN relaxation, in the main cell, 24 runs: 44 to 152 s each on 8 vCPUs (AMD EPYC).", "HSE06 band edges, in the primitive cell (6 atoms): 9 s on 32 vCPUs (AMD EPYC).", "r²SCAN band edges, in the primitive cell, 2 runs (6 atoms): 6 to 11 s each on 32 vCPUs (AMD EPYC).", "HSE06 relaxation, in the main cell, 16 runs: 6 to 21 s each on one H100.", "HSE06 relaxation, in the main cell: 168 s on 16 vCPUs (AMD EPYC).", "r²SCAN relaxation, in the large cell: 66 s on 32 vCPUs (AMD EPYC).", "r²SCAN relaxation, in the large cell, 2 runs: 7 to 8 s each on one H100."]}